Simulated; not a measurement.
{"formula": "RbNbO3", "space_group": "P4mm", "property": "point defect", "of": {"defect": "C on O's site", "site": ["O", "2c", 0.5, 0, 0.5974]}, "method": {"name": "HSE06 supercell at one k-point, with the atoms held where r²SCAN left them after a search in PBEsol, and corrected for its size", "program": "VASP 6.6.1, with our DFT code for the band gap and the permittivities, and pydefect 0.10.1 for the correction"}, "notes": ["In such a compound of Nb, HSE06's gap may be too wide as well as too narrow, and the levels' depths err with it.", "The remaining notes are on the crystal's structure and ground state.", "The measured crystal that matches it was made under high pressure, and may be only metastable at normal pressure.", "A real form can lie above another if it is made at high pressure or temperature. DFT can also misrank two forms, as r²SCAN puts rutile above anatase, and hcp Co above bcc.", "The gap in r²SCAN is typically 20 to 30% too narrow, by our tests."], "caution": "Some of these results are doubtful; see the notes after them.", "values": {"host_band_gap_eV": 3.06, "stable_charges": null, "transition_levels": [{"charges": "+4/+3", "above_valence_band_eV": 2.01, "below_conduction_band_eV": 1.05}, {"charges": "+3/+1", "above_valence_band_eV": null, "below_conduction_band_eV": null}, {"charges": "+1/-1", "above_valence_band_eV": null, "below_conduction_band_eV": null}, {"charges": "-1/-2", "above_valence_band_eV": 2.55, "below_conduction_band_eV": 0.51}]}, "structure": {"cell": {"a": 3.837, "c": 5.506}, "sites": [["Rb", "1a", 0, 0, 0], ["Nb", "1b", 0.5, 0.5, 0.5083], ["O", "1b", 0.5, 0.5, 0.1854], ["O", "2c", 0.5, 0, 0.5974]], "relaxed_in": "r²SCAN", "starting_structure": "a measured one from the Crystallography Open Database"}, "ground_state": {"method": "r²SCAN", "program": "our DFT code", "energy_above_hull_meV_per_atom": 19, "magnetic_order": "none"}, "notes_on_the_results": {"notes": ["Charges from +4 to −2 were calculated, in a supercell of 50 atoms whose images lie 10.2 Å apart. There, at one mean-value k-point, away from Γ, VASP relaxed 22 defect structures with PBEsol, and then, with r²SCAN, the best at each charge that the defect held. A relaxation stops, often at its first step in the second functional, once it is predicted to gain under 4 meV more in the first or 8 meV in the second, and that gain is counted. One that runs out of steps may have up to 50 meV left. The size correction (after Kumagai and Oba) uses a static permittivity of 6 to 42 by axis. Of two sites it is on the one that is lowest at a charge of −2, by 0.67 eV in PBEsol. Its other charges were started only there, and on another site its levels may differ.", "VASP then ran HSE06 on seven of the defect's structures and on the perfect cell, with the atoms held. Those are the states that were stable in r²SCAN or might become so, and the hybrid hasn't tested any other charge. The valence-band top is the perfect cell's highest level, moved by r²SCAN's step from its k-point to the true top, and the gap of 3.1 eV is HSE06's by our DFT code.", "The study in r²SCAN has these doubts. The closed shell at a charge of +2 came out unstable beside a stable open one, from whose structure it wasn't started. So a lower form or spin of it may have been missed, and its energy and levels aren't settled. The closed shell at a charge of 0 came out unstable beside a stable open one, from whose structure it wasn't started. So a lower form or spin of it may have been missed, and its energy and levels aren't settled. That charge may be the lowest in mid-gap, so the energy there isn't settled. The hybrid ran only on its structures, so a level beside a charge of +2 and 0 isn't settled here either.", "As the Fermi level rises through the gap, the defect's charge seems to go from +4 to +3, then +1, then −1, then −2. (+4/+3) lies 2.01 eV above the valence-band top and 1.05 eV below the conduction-band bottom. (+3/+1) isn't settled, and came out 2.11 eV above the valence-band top and 0.95 eV below the conduction-band bottom. It takes more than one electron at once, but there the charge +2 lies 0.06 eV higher, so near that a negative U isn't shown. (+1/−1) isn't settled, and came out 2.50 eV above the valence-band top and 0.56 eV below the conduction-band bottom. It takes more than one electron at once (negative U), and there the charge 0 lies 0.13 eV higher. (−1/−2) lies 2.55 eV above the valence-band top and 0.51 eV below the conduction-band bottom.", "Counting from the valence-band top, the study from r²SCAN's energies, in the same gap, has (+4/+3) at 1.92 eV; (+3/+1) at 1.96 eV; (+1/−1) at 2.37 eV; (−1/−2) at 2.53 eV. Not all of that study's levels are settled.", "At a charge of −2, it has 2 Nb at 1.94 Å, where O had 2 Nb at 1.98 Å. At a charge of −1, with one unpaired electron and 47% of the atoms' spin on one C, it has 2 Nb at 2.03 Å and 2 Rb at 2.96 Å, where O had 2 Nb at 1.98 Å and 2 Rb at 2.93 Å. At a charge of +1, with one unpaired electron and 69% of the atoms' spin on one C and one O, it has 1 O at 1.37 Å and 1 Nb at 2.09 Å, where O had 2 Nb at 1.98 Å (of which 1 Nb is now 2.20 Å away), and lies 0.7 Å off the site, and one O atom has moved 0.8 Å towards the defect's site. At a charge of +3, with one unpaired electron and 38% of the atoms' spin on one C, it has 2 O at 1.35 Å and 1 Nb at 2.12 Å, where O had 2 Nb at 1.98 Å (of which 1 Nb is now 2.74 Å away), and lies 1.0 Å off the site, and one O atom has moved 1.1 Å towards the defect's site. At a charge of +4, it has 2 O at 1.30 Å, where O had 2 Nb at 1.98 Å (of which 2 Nb are now 2.34 to 2.57 Å away), and lies 1.0 Å off the site, and 2 O atoms have moved 0.7 to 0.9 Å towards the defect's site.", "At a charge of +2, HSE06 leaves a force of 0.7 eV/Å, net of any in the perfect cell, on an atom of a localised state that misses being stable by 0.06 eV, so that state might gain up to some tenths of an eV by relaxing.", "No charge more positive than +4 was calculated, though it may reach one, so a level may be missing. Only the nearest neighbours are listed, so longer bonds may be left out.", "The remaining notes are on the crystal's structure and ground state.", "The crystal's relaxation moved far from the starting structure.", "Its volume ends 17% larger and its cell's c ends 28% longer than in the measured structure from which it began, which is beyond the usual error.", "The crystal lies 19 meV per atom above another structure of this formula, a measured one (COD 1530739) in space group P-1."], "on_the_method": {"known_error": "Only two deep acceptors' levels were checked, which were 0.06 and 0.13 eV deeper than measured."}}, "run_times": {"this_property": ["Our DFT code, r²SCAN single point (5 atoms, 100 k-points): 6 s on 4 vCPUs (Intel Xeon).", "Our DFT code, HSE06 single point with band energies (5 atoms, 108 k-points, bands at 2 k-points): 11 s on 16 vCPUs (AMD EPYC).", "Our DFT code, r²SCAN single point with band energies (5 atoms, 216 k-points, bands at 4 k-points): 11 s on 4 vCPUs (Intel Xeon).", "Our DFT code, r²SCAN DFPT Γ-point phonons, permittivity and Born charges with their ground state (5 atoms, 100 k-points, further k-points of its own for the field's response): 63 s on 4 vCPUs (Intel Xeon).", "pydefect, finite-size charge corrections, 31 runs: 1 to 3 s each on 4 vCPUs, summing to 62 s.", "Its runs, timed or not, include those on the perfect crystal, and the semilocal search for the defect's structures."]}}